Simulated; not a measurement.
{"formula": "Mg2Pt3O8", "space_group": "R-3m", "property": "effective masses", "method": {"name": "r²SCAN without spin–orbit coupling or phonons, as the bare bands' conductivity masses, averaged over each edge's carriers at 300 K", "program": "The DFT code and BoltzTraP2 26.3.1", "known_error": "We have no test on the edges of a gap that may lie between d levels, whose masses depend strongly on the functional."}, "notes": ["A carrier's mass is the harmonic mean over directions.", "The distance to the next band is the least at one k-point, among the states within 0.1 eV of the edge.", "Spin–orbit coupling on its heavy atoms can change the masses markedly.", "Coordinates of k are in the reciprocal axes of the conventional cell.", "The remaining notes are on the crystal's structure and ground state.", "In our tests on compounds of Rh, Ir, Pd, Pt or Au with oxygen or a halogen, the gap in r²SCAN was typically 30 to 50% narrower than HSE06's, which may itself be too wide."], "structure": {"cell": {"a": 6.018, "c": 14.593}, "sites": [["Mg", "6c", 0, 0, 0.353], ["Pt", "9d", 0.5, 0, 0.5], ["O", "6c", 0, 0, 0.0983], ["O", "18h", 0.1521, 0.8479, 0.2457]], "relaxed_in": "r²SCAN", "starting_structure": "a calculated one, made by putting other elements into a structure from the Materials Project or the Crystallography Open Database and relaxing it with the learned potential PET-OMat"}, "values": {"electron_mass_mₑ": 0.94, "electron_masses_by_direction_mₑ": {"in the ab plane": 0.88, "along c": 1.1}, "electron_density_of_states_mass_mₑ": 3.1, "effective_density_of_conduction_states_at_300_K_per_cm3": 1.4e+20, "conduction_bottom_at": "near k = (0, 0.44, 0.09)", "distance_to_the_next_conduction_band_eV": 0.38, "hole_mass_mₑ": 2.7, "hole_masses_by_direction_mₑ": {"in the ab plane": 2.6, "along c": 3.0}, "hole_density_of_states_mass_mₑ": 8.6, "effective_density_of_valence_states_at_300_K_per_cm3": 6.3e+20, "valence_top_at": "near k = (0.39, 0, 1.17)", "distance_to_the_next_valence_band_eV": 0.18}, "ground_state": {"method": "r²SCAN", "program": "dft", "energy_above_hull_meV_per_atom": 27, "magnetic_order": "none"}, "run_times": {"this_property": ["r²SCAN single point with band energies, 2 runs (13 atoms, 4×4×4 k-mesh): 7 s (bands at 2 k-points) and 12 s (bands at 44 k-points) on 4 vCPUs (AMD EPYC).", "r²SCAN single point with band energies, 4 runs (13 atoms, 4×4×4 k-mesh): from 8 s (bands at 251 k-points) to 12 s (bands at 320 k-points) on 16 vCPUs (AMD EPYC), summing to 40 s.", "BoltzTraP2, band interpolation and Boltzmann transport (13 atoms, 5 bands, 525 irreducible k-points): 8 s on 4 vCPUs (AMD EPYC).", "Together these used 12 vCPU-minutes."]}}